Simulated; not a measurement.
{"formula": "Sc3Au5", "space_group": "P-62m", "property": "plasma frequency and Fermi velocity", "method": {"name": "r²SCAN", "program": "The DFT code and BoltzTraP2 26.3.1", "known_error": "In our tests on 28 metals, its plasma frequencies missed the measured ones by 13% in the median and were mostly too high, most of all in the magnets Fe and FeSn, at 1.7 and 2.6 times the measured."}, "notes": ["BoltzTraP2 interpolated the bands from 294 irreducible k-points. The sums over the Fermi surface are at 300 K, without spin–orbit coupling. The plasma frequency is Drude's, unscreened. All electrons are taken to have one mean free path λ, which isn't calculated. Correlations that make electrons heavier are left out."], "values": {"plasma_frequency_eV": 3.6, "rms_fermi_velocity_1e5_m_per_s": 4.11, "resistivity_times_mean_free_path_1e-16_ohm_m2": 17.3, "lowest_plasma_frequency_eV": 3.19, "highest_plasma_frequency_eV": 4.31, "resistivity_times_mean_free_path_along_best_axis_1e-16_ohm_m2": 13.8, "resistivity_times_mean_free_path_along_worst_axis_1e-16_ohm_m2": 19.8}, "structure": {"cell": {"a": 7.219, "c": 3.403}, "sites": [["Sc", "3f", 0.3906, 0, 0], ["Au", "2d", "1/3", "2/3", 0.5], ["Au", "3g", 0.7704, 0, 0.5]], "relaxed_in": "r²SCAN", "starting_structure": "a calculated one from the Alexandria database"}, "ground_state": {"method": "r²SCAN", "program": "dft", "energy_above_hull_meV_per_atom": 88, "magnetic_order": "none"}, "notes_on_the_results": {"notes": ["The plasma frequency is 3.19 eV in the ab plane and 4.31 along c, with a root mean square of 3.60. On their own k-mesh, these sums have 0.57 states per eV and atom at the Fermi level.", "The resistivity times λ is 19.8 × 10⁻¹⁶ Ω m² in the ab plane and 13.8 along c, with a harmonic mean of 17.3."]}, "run_times": {"this_property": ["r²SCAN single point with band energies, 2 runs (8 atoms, 432 k-points): 28 s (bands at 64 k-points) and 48 s (bands at 120 k-points) on 4 vCPUs (Intel Xeon).", "r²SCAN single point with band energies, 3 runs (8 atoms, 432 k-points): from 17 s (bands at 294 k-points) to 29 s (bands at 320 k-points) on 16 vCPUs (Intel Xeon), summing to 68 s.", "BoltzTraP2, band interpolation and Boltzmann transport, 3 runs (8 atoms, 7 bands): from 5 s (64 irreducible k-points) to 6 s (294 irreducible k-points) on 4 vCPUs (AMD EPYC), summing to 17 s.", "Together these used 24 vCPU-minutes."]}}